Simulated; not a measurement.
{"formula": "K2ZrGe2O7", "space_group": "C2/c", "property": "effective masses", "method": {"name": "r²SCAN without spin–orbit coupling or phonons, as the bare bands' conductivity masses, averaged over each edge's carriers at 300 K", "program": "The DFT code and BoltzTraP2 26.3.1", "known_error": "We have no test on bands as narrow as its holes', whose masses depend strongly on the functional, and whose real carriers often hop as small polarons, while in our tests the electrons' masses of 12 semiconductors were 8% off HSE06's."}, "notes": ["A carrier's mass is the harmonic mean over directions.", "The distance to the next band is the least at one k-point, among the states within 0.1 eV of the edge.", "Coordinates of k are in the reciprocal axes of the conventional cell.", "The remaining notes are on the crystal's structure and ground state.", "The gap in r²SCAN is typically 20 to 30% too narrow, by our tests."], "structure": {"cell": {"a": 9.992, "b": 5.56, "c": 12.964, "beta": 105.21}, "sites": [["K", "8f", 0.1502, 0.2088, 0.6795], ["Zr", "4c", 0.25, 0.25, 0], ["Ge", "8f", 0.0363, 0.2811, 0.3781], ["O", "4e", 0, 0.1391, 0.25], ["O", "8f", 0.1221, 0.4488, 0.8716], ["O", "8f", 0.1268, 0.3404, 0.1022], ["O", "8f", 0.1319, 0.0599, 0.4587]], "relaxed_in": "r²SCAN", "starting_structure": "a measured one from the Crystallography Open Database"}, "values": {"electron_mass_mₑ": 0.52, "electron_masses_by_direction_mₑ": {"along a": 0.44, "along b": 0.49, "normal to the ab plane": 0.68}, "electron_density_of_states_mass_mₑ": 0.51, "effective_density_of_conduction_states_at_300_K_per_cm3": 9.2e+18, "conduction_bottom_at": "Γ", "distance_to_the_next_conduction_band_eV": 0.35, "hole_mass_mₑ": 4.9, "hole_masses_by_direction_mₑ": {"at 2° from a": 2.8, "along b": 6.0, "at 2° from the normal to the ab plane": 13}, "hole_density_of_states_mass_mₑ": 6.1, "effective_density_of_valence_states_at_300_K_per_cm3": 3.8e+20, "valence_top_at": "near k = (0, 0.13, 0)", "distance_to_the_next_valence_band_eV": 0.0}, "ground_state": {"method": "r²SCAN", "program": "dft", "energy_above_hull_meV_per_atom": 0, "magnetic_order": "none"}, "run_times": {"this_property": ["r²SCAN single point with band energies, 5 runs (24 atoms, 32 k-points): from 15 s (bands at 53 k-points) to 27 s (bands at 320 k-points) on 16 vCPUs (AMD EPYC), summing to 1.7 min.", "r²SCAN single point with band energies, 2 runs (24 atoms, 32 k-points): 12 s (bands at 1 k-point) and 14 s (bands at 5 k-points) on 4 vCPUs (AMD EPYC).", "BoltzTraP2, band interpolation and Boltzmann transport (24 atoms, 12 bands, 382 irreducible k-points): 22 s on 4 vCPUs (AMD EPYC).", "Together these used 30 vCPU-minutes."]}}